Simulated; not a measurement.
{"formula": "Sr2BiFeO6", "space_group": "I4/m", "property": "Bader charges", "method": {"name": "r²SCAN+U (U = 2.5 eV on Fe), with Bader's analysis of the density", "program": "our DFT code", "known_error": "In our tests on over 100 crystals, our DFT code's and VASP's mean charges of an element differed by 0.01 e in the median, and by about 0.3 e at most, in perchlorates, where our DFT code's match a calculation with all the electrons."}, "notes": ["A Bader charge is not an oxidation state: in a salt it's usually smaller, and in an alloy it also counts how the atoms share the space.", "Our own script averages the atoms' charges, and gives any maximum of the density on a bond between two like atoms of a non-metal or metalloid to those atoms.", "The values leave out spin–orbit coupling.", "The remaining notes are on the crystal's structure and ground state.", "In our tests on oxides, the gap in r²SCAN with a U missed measured ones by 0.5 eV on average, and was about as often too wide as too narrow.", "r²SCAN+U can choose the wrong magnetic order, or give one to a crystal that really has none."], "caution": "The crystal's structure or ground state is in some doubt; see the notes after the results.", "structure": {"cell": {"a": 5.676, "c": 8.215}, "sites": [["Sr", "4d", 0, 0.5, 0.25], ["Bi", "2a", 0, 0, 0], ["Fe", "2b", 0, 0, 0.5], ["O", "4e", 0, 0, 0.255], ["O", "8h", 0.2039, 0.3076, 0]], "relaxed_in": "r²SCAN+U (U = 2.5 eV on Fe)", "starting_structure": "a calculated one from the Alexandria database"}, "values": {"mean_charges_e": {"Sr": 1.64, "Bi": 2.56, "Fe": 1.96, "O": -1.3}, "mean_basin_volumes_Å3": {"Sr": 16.3, "Bi": 12.0, "Fe": 7.4, "O": 13.4}}, "ground_state": {"method": "r²SCAN+U", "program": "our DFT code", "energy_above_hull_meV_per_atom": 6, "magnetic_order": "antiferromagnetic"}, "notes_on_the_results": {"notes": ["The remaining notes are on the crystal's structure and ground state.", "The crystal lies 6 meV per atom above another structure of this formula, one from Alexandria in space group P2_1/c.", "In rougher runs, whose k-points may differ, another magnetic order has nearly the lowest one's energy, and a gap in r²SCAN+U that is about 0.4 eV wider."]}, "run_times": {"this_property": ["Our DFT code, r²SCAN+U single point with Bader charges (20 atoms, 150 k-points, spin-polarised): 19 s on 16 vCPUs (AMD EPYC)."]}}